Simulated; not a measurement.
{"formula": "C8H4ClN2OTl", "space_group": "P2_1/c", "property": "relaxed structure and formation energy", "method": {"name": "r²SCAN+rVV10", "program": "dft", "known_error": "On molecular and organic crystals with hydrogen in our tests, none with a Hubbard U, it put 14 formation energies 0.1 eV per atom below their measured enthalpies, and made volumes 5% too small, on average. Its competing phases and elements may have used any of our builds. Put on one zero, their energies agreed within 0.13 meV per atom in nine of ten, but about one magnetic run in fifty ended in another state."}, "notes": ["The values with spin–orbit coupling rest on a further run, with no atom moved. All the others leave it out.", "The hull is built from a list of measured and predicted phases of these elements, in the same method. Most of those were relaxed by a learned potential and then loosely by DFT, which in a few left the potential's cell as it was.", "Without spin–orbit coupling, which lowers free atoms of Tl, Pb, Bi and Po, the cohesive energy is too high.", "The formation energy leaves out zero-point energy, which matters with so much hydrogen.", "An organic compound can lie far above the hull and still keep, since its bonds change only over high barriers.", "The groups are judged by their atoms' distances, and leave out bonds to metals.", "A label such as C1 counts that element's sites, in the structure's order.", "The formation energy is relative to hcp Tl, graphite, O₂ molecules, N₂ molecules, H₂ molecules and Cl₂ molecules.", "Our list of phases has no other structure of this formula, so none was compared.", "The gap in r²SCAN+rVV10 is typically 20 to 30% too narrow, by our tests."], "values": {"formation_energy_eV_per_atom": 0.036, "energy_above_hull_meV_per_atom": 450, "cohesive_energy_eV_per_atom": 5.09, "band_gap_eV": 2.55, "gap_is_direct": false, "least_direct_gap_eV": 2.66, "density_g_per_cm3": 3.05, "volume_Å3_per_atom": 12.28, "magnetic_order": "none", "formation_energy_with_spin_orbit_eV_per_atom": 0.046, "band_gap_with_spin_orbit_eV": 2.55, "least_direct_gap_with_spin_orbit_eV": 2.66, "covalent_groups_of_non_metals_per_formula_unit": {"C8H4ClN2O": 1}, "dimensions_of_bonding": 1, "is_polar": false, "nearest_neighbours_Å": {"C–H": 1.08, "C–N": 1.16, "O–N": 1.32, "C–C": 1.38, "C–Cl": 1.74, "Tl–O": 2.59}, "neighbours": {"Tl": "3 O (1 at 2.59, 1 at 2.62 and 1 at 2.84 Å) and 2 N at 2.94 and 3.00 Å [2 more N at 3.18 to 3.19 Å]", "C1": "1 N at 1.31 Å and 2 C at 1.42 and 1.47 Å", "C2": "3 C (2 at 1.40 and 1 at 1.47 Å)", "C3": "2 C at 1.39 and 1.40 Å (122° apart) and 1 Cl at 1.74 Å", "C4": "1 N at 1.16 Å and 1 C at 1.42 Å (N–C–C 172°)", "C5, C6, C7 and C8": "1 H at 1.08 to 1.09 Å and 2 C at 1.38 to 1.40 Å (C–C–C 119 to 121°)", "O": "1 N at 1.32 Å and 3 Tl (1 at 2.59, 1 at 2.62 and 1 at 2.84 Å)", "N1": "1 C at 1.31 Å and 1 O at 1.32 Å (C–N–O 118°)", "N2": "1 C at 1.16 Å and 2 Tl at 2.94 and 3.00 Å", "H1, H2, H3 and H4": "1 C at 1.08 to 1.09 Å", "Cl": "1 C at 1.74 Å"}, "shortest_distances_of_other_pairs_Å": {"Tl–C": 3.28, "Tl–Tl": 3.71}, "lowest_mixture_of_other_formulas": [{"formula": "C", "share_of_atoms": 0.412}, {"formula": "NH4CH2O2N", "space_group": "Ibam", "share_of_atoms": 0.324, "formation_energy_eV_per_atom": -0.731, "structure_is_from": "the Materials Project"}, {"formula": "C3H6N6", "space_group": "P2_1/c", "share_of_atoms": 0.147, "formation_energy_eV_per_atom": -0.23}, {"formula": "TlCl", "space_group": "Pm-3m", "share_of_atoms": 0.118, "formation_energy_eV_per_atom": -1.214, "structure_is_from": "the Materials Project"}], "energy_above_that_mixture_meV_per_atom": 450}, "structure": {"cell": {"a": 3.709, "b": 10.909, "c": 20.762, "beta": 95.99}, "sites": [["Tl", "4e", 0.2455, 0.1208, 0.4272], ["C", "4e", 0.0215, 0.2302, 0.5965], ["C", "4e", 0.12, 0.1446, 0.1175], ["C", "4e", 0.1393, 0.106, 0.182], ["C", "4e", 0.1824, 0.1265, 0.6293], ["C", "4e", 0.2045, 0.059, 0.0713], ["C", "4e", 0.243, 0.5121, 0.7003], ["C", "4e", 0.3032, 0.5599, 0.5886], ["C", "4e", 0.3262, 0.595, 0.6533], ["O", "4e", 0.2483, 0.5994, 0.9776], ["N", "4e", 0.1902, 0.7131, 0.9574], ["N", "4e", 0.3123, 0.0355, 0.6494], ["H", "4e", 0.1966, 0.0887, 0.0214], ["H", "4e", 0.2586, 0.5379, 0.7508], ["H", "4e", 0.3647, 0.6243, 0.5515], ["H", "4e", 0.4128, 0.6868, 0.6679], ["Cl", "4e", 0.0223, 0.2064, 0.2414]], "relaxed_in": "r²SCAN+rVV10", "before_relaxation": {"source": "a measured one from the Crystallography Open Database", "space_group": "P2_1/c", "cell": {"a": 3.838, "b": 11.007, "c": 21.089, "beta": 98.03}, "sites": [["Tl", "4e", 0.2351, 0.1176, 0.4317], ["C", "4e", 0.0308, 0.2318, 0.5948], ["C", "4e", 0.1199, 0.1424, 0.1169], ["C", "4e", 0.1378, 0.1051, 0.1788], ["C", "4e", 0.1966, 0.1294, 0.6266], ["C", "4e", 0.2118, 0.059, 0.0718], ["C", "4e", 0.2275, 0.512, 0.7005], ["C", "4e", 0.3054, 0.5601, 0.5914], ["C", "4e", 0.3173, 0.594, 0.6543], ["O", "4e", 0.2353, 0.6004, 0.9783], ["N", "4e", 0.1892, 0.7178, 0.9582], ["N", "4e", 0.3368, 0.0418, 0.6488], ["H", "4e", 0.2115, 0.0822, 0.0293], ["H", "4e", 0.2273, 0.5345, 0.743], ["H", "4e", 0.3608, 0.6165, 0.5615], ["H", "4e", 0.3855, 0.6726, 0.6666], ["Cl", "4e", 0.011, 0.2055, 0.2371]]}}, "measured": ["Measured at 193 K: a = 3.838 Å, b = 11.007 Å, c = 21.089 Å and β = 98.03° (Inorganic Chemistry, 2005; COD 4309930). The relaxed volume is 5.3% smaller. In the measured cell, the relaxed fractional coordinates put every atom but H within 0.12 Å of its measured place, and every H within 0.23 Å. A measured place of H is often rough, above all where it was found with X-rays, which hardly see H and put it too near the atom that it is bonded to."], "notes_on_the_results": {"notes": ["DFT reaches this structure both by itself and after a learned potential has taken the relaxation's first steps. No distortion of lower symmetry was looked for, except any that an order of spins or orbitals brings, so the crystal may be unstable against one.", "Its volume ends 5% smaller than in the measured structure from which it began. The calculation leaves out thermal and zero-point expansion.", "Through its 3 O, Tl shares edges with 2 Tl, and corners with 2 Tl (Tl–O–Tl 86°). That count leaves out C, N and Cl.", "The strongest bonds, judged by their lengths, form chains, and the shortest contact between those is H–H at 2.37 Å. Between atoms other than H it is C–N at 3.38 Å.", "No moments survive from a start with parallel spins.", "The band gap is indirect, from the zone-boundary point k = (0.5, 0.5, 0) to the zone-boundary point k = (0, 0.5, 0). The least direct gap lies at Γ. Here k is in the reciprocal axes of the conventional cell."]}, "run_times": {"relaxation_and_ground_state": ["The learned potential PET-MAD, first guess at the structure, which DFT may not use (68 atoms): 32 s on 4 vCPUs (AMD EPYC).", "r²SCAN+rVV10 single point, 3 runs (68 atoms, 10 k-points): from 9 s to 19 s (spin-polarised) on 16 vCPUs (AMD EPYC), summing to 44 s.", "r²SCAN+rVV10 relaxation, 4 runs (68 atoms): from 11 s (12 k-points, 2 steps) to 39 s (10 k-points, 12 steps) on 16 vCPUs (AMD EPYC), summing to 98 s.", "r²SCAN+rVV10 single point with band energies, 2 runs (68 atoms, 12 k-points): 21 s (bands at 44 k-points) and 24 s (bands at 33 k-points) on 16 vCPUs (AMD EPYC).", "r²SCAN+rVV10+SOC single point with band energies (68 atoms, 10 k-points, bands at 14 k-points): 44 s on 16 vCPUs (AMD EPYC).", "Together these used 64 vCPU-minutes."]}}